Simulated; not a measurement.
{"formula": "Nd2ThS5", "space_group": "Pnma", "property": "effective masses", "method": {"name": "r²SCAN without spin–orbit coupling or phonons, as the bare bands' conductivity masses, averaged over each edge's carriers at 300 K", "program": "Our DFT code and BoltzTraP2 26.3.1", "known_error": "We have no test on the bands of thorium, whose masses depend strongly on the functional."}, "notes": ["A carrier's mass is the harmonic mean over directions.", "The distance to the next band is the least at one k-point, among the states within 0.1 eV of the edge.", "Real 4f levels, which are left out, can lie within the gap, and then take the place of a band edge.", "In reality an actinide's 5f bands are much changed by spin–orbit coupling and by correlation, which are left out, so the figures for any edge that is made of them are only a rough guide.", "The remaining notes are on the crystal's structure and ground state.", "Nd is calculated as trivalent, with its 4f electrons held in the core, so their moment and levels are left out. Its PAW file is pslibrary's, regenerated with an added f projector that was set by agreement with VASP.", "The gap in r²SCAN is typically 20 to 30% too narrow, by our tests.", "The ground state's values with spin–orbit coupling are our DFT code's without it, plus the changes that VASP finds in r²SCAN, since our DFT code can't add it with our PAW files that hold 4f electrons in the core."], "values": {"electron_mass_mₑ": 0.7, "electron_masses_by_direction_mₑ": {"along b": 0.56, "along a": 0.64, "along c": 1.1}, "electron_density_of_states_mass_mₑ": 0.7, "effective_density_of_conduction_states_at_300_K_per_cm3": 1.5e+19, "conduction_bottom_at": "Γ", "distance_to_the_next_conduction_band_eV": 0.4, "hole_mass_mₑ": 0.98, "hole_masses_by_direction_mₑ": {"along a": 0.73, "along c": 0.95, "along b": 1.6}, "hole_density_of_states_mass_mₑ": 1.5, "effective_density_of_valence_states_at_300_K_per_cm3": 4.7e+19, "valence_top_at": "Γ", "distance_to_the_next_valence_band_eV": 0.0}, "structure": {"cell": {"a": 12.113, "b": 8.243, "c": 7.583}, "sites": [["Nd", "8d", 0.1783, 0.0005, 0.0172], ["Th", "4c", 0.4912, 0.25, 0.0754], ["S", "4c", 0.2165, 0.25, 0.2986], ["S", "4c", 0.3141, 0.25, 0.8265], ["S", "4c", 0.4988, 0.25, 0.4583], ["S", "8d", 0.1011, 0.0423, 0.6607]], "relaxed_in": "r²SCAN", "starting_structure": "a calculated one from the Materials Project"}, "ground_state": {"method": "r²SCAN", "program": "our DFT code", "energy_above_hull_meV_per_atom": 0, "magnetic_order_without_4f_moments": "none"}, "run_times": {"this_property": ["Our DFT code, r²SCAN single point with band energies, 6 runs (32 atoms, 18 k-points): from 18 s (bands at 20 k-points) to 88 s (bands at 320 k-points) on 16 vCPUs (AMD EPYC), summing to 6.5 min.", "BoltzTraP2, band interpolation and Boltzmann transport (32 atoms, 8 bands, 515 irreducible k-points): 8 s on 4 vCPUs (AMD EPYC).", "Together these used 1.7 vCPU-hours."]}}